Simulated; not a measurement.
{"formula": "CaMg2N2", "space_group": "P-3m1", "property": "self-trapping of a carrier as a small polaron", "of": {"carrier": "electron"}, "method": {"name": "r²SCAN supercell at one k-point, searched from several distortions in PBEsol, with the carrier's self-interaction avoided by taking its energy from an orbital of the distorted, neutral cell and its forces from a run with a twentieth of it", "program": "VASP 6.6.1, with our DFT code for the permittivities", "known_error": "In 34 cases in oxides and halides, of which only three were free holes, it agreed with measurement on whether a carrier traps itself."}, "notes": ["A starting distortion around a single atom was calculated for Ca, and for no other element.", "The remaining notes are on the crystal's structure and ground state.", "The gap in r²SCAN is typically 20 to 30% too narrow, by our tests."], "values": {"trapping_energy_eV": 0.0}, "structure": {"cell": {"a": 3.53, "c": 6.056}, "sites": [["Ca", "1a", 0, 0, 0], ["Mg", "2d", "1/3", "2/3", 0.3598], ["N", "2d", "1/3", "2/3", 0.7331]], "relaxed_in": "r²SCAN", "starting_structure": "a calculated one from the Materials Project"}, "ground_state": {"method": "r²SCAN", "program": "our DFT code", "energy_above_hull_meV_per_atom": 0, "magnetic_order": "none"}, "notes_on_the_results": {"notes": ["The supercell has 90 atoms, and its images lie 10.6 Å apart. In that cell, at one mean-value k-point, away from Γ, VASP relaxed two starting distortions with PBEsol, in which none bound the electron, and then the likeliest of them with r²SCAN. In r²SCAN, at that k-point, the undistorted cell's lowest empty orbital is 70% on Ca, 15% on N and 15% on Mg, counting only what lies within spheres about the atoms, which would miss much of it if it is s-like.", "No self-trapped electron was found. From the likeliest starting structure it spread too far to count as localised in both functionals, even when the forces that it exerts on the atoms were artificially increased. So the trapping energy is given as 0. A large polaron, wider than the cell, isn't ruled out."]}, "run_times": {"this_property": ["Our DFT code, r²SCAN single point (5 atoms, 196 k-points): 4 s on 4 vCPUs (AMD EPYC).", "Our DFT code, r²SCAN DFPT Γ-point phonons, permittivity and Born charges with their ground state (5 atoms, 288 k-points, further k-points of its own for the field's response): 13 s on 16 vCPUs (AMD EPYC).", "pydefect, finite-size charge corrections, 2 runs: 3 s each on 4 vCPUs (AMD EPYC)."]}}